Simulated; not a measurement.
{"formula": "C4H12N4O7Zn", "space_group": "P-1", "property": "Bader charges", "method": {"name": "r²SCAN+rVV10, with Bader's analysis of the density", "program": "our DFT code", "known_error": "In our tests on over 100 crystals, our DFT code's and VASP's mean charges of an element differed by 0.01 e in the median, and by about 0.3 e at most, in perchlorates, where our DFT code's match a calculation with all the electrons."}, "notes": ["Sites are numbered by element in the order of the structure's list, and are given only where an element's atoms differ by 0.05 e or more.", "A Bader charge is not an oxidation state: in a salt it's usually smaller, and in an alloy it also counts how the atoms share the space.", "Our own script averages the atoms' charges, and gives any maximum of the density on a bond between two like atoms of a non-metal or metalloid to those atoms.", "The remaining notes are on the crystal's structure and ground state.", "In a crystal of molecules, the gap in r²SCAN+rVV10 was typically 35 to 45% narrower than by G₀W₀ in our tests."], "structure": {"cell": {"a": 7.812, "b": 7.859, "c": 9.401, "alpha": 105.22, "beta": 101.84, "gamma": 115.42}, "sites": [["Zn", "2i", 0.0954, 0.2417, 0.3764], ["C", "2i", 0.0366, 0.3, 0.0623], ["C", "2i", 0.2577, 0.4243, 0.1687], ["C", "2i", 0.269, 0.9556, 0.9298], ["C", "2i", 0.3226, 0.0708, 0.8254], ["O", "2i", 0.0557, 0.8678, 0.8928], ["O", "2i", 0.1027, 0.4902, 0.6354], ["O", "2i", 0.1373, -0.0068, 0.3387], ["O", "2i", 0.2671, 0.3277, 0.6138], ["O", "2i", 0.2977, 0.5076, 0.8473], ["O", "2i", 0.3387, 0.8727, 0.3274], ["O", "2i", 0.4437, 0.1855, 0.3472], ["N", "2i", 0.201, 0.9281, 0.6573], ["N", "2i", 0.2222, 0.4452, 0.7026], ["N", "2i", 0.2725, 0.4833, 0.3358], ["N", "2i", 0.3107, 0.0177, 0.338], ["H", "2i", 0.0202, 0.2441, 0.9379], ["H", "2i", 0.0368, 0.6085, 0.9197], ["H", "2i", 0.2143, 1.0113, 0.5893], ["H", "2i", 0.2289, 0.5893, 0.3609], ["H", "2i", 0.2607, 0.8386, 0.6232], ["H", "2i", 0.2877, 0.1934, 0.8502], ["H", "2i", 0.3041, 0.8324, 0.9056], ["H", "2i", 0.3377, 0.5587, 0.1437], ["H", "2i", 0.3304, 0.3334, 0.1494], ["H", "2i", 0.3526, 0.0595, 0.0551], ["H", "2i", 0.4213, 0.5564, 0.407], ["H", "2i", 0.4849, 0.1397, 0.8471]], "relaxed_in": "r²SCAN+rVV10", "starting_structure": "a measured one from the Crystallography Open Database"}, "values": {"mean_charges_e": {"Zn": 1.31, "C": 0.4, "O": -0.66, "N": -0.13, "H": 0.18}, "charges_of_unlike_sites_e": {"C1": 0.47, "C2": 0.34, "C3": 0.48, "C4": 0.32, "O1": -1.14, "O2": -0.56, "O3": -0.63, "O4": -0.64, "O5": -0.52, "O6": -0.53, "O7": -0.56, "N1": -1.14, "N2": 0.89, "N3": -1.14, "N4": 0.88, "H1": 0.06, "H2": 0.05, "H3": 0.44, "H4": 0.44, "H5": 0.43, "H6": 0.07, "H7": 0.05, "H8": 0.06, "H9": 0.05, "H10": 0.04, "H11": 0.44, "H12": 0.06}, "mean_basin_volumes_Å3": {"Zn": 10.1, "C": 7.5, "O": 14.3, "N": 8.9, "H": 4.9}}, "ground_state": {"method": "r²SCAN+rVV10", "program": "our DFT code", "energy_above_hull_meV_per_atom": 434, "magnetic_order": "none"}, "notes_on_the_results": {"notes": ["The remaining notes are on the crystal's structure and ground state.", "Its volume ends 7% smaller than in the measured structure from which it began. The calculation leaves out thermal and zero-point expansion."]}, "run_times": {"this_property": ["Our DFT code, r²SCAN+rVV10 single point with Bader charges (56 atoms, 100 k-points): 23 s on 16 vCPUs (AMD EPYC)."]}}